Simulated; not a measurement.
{"step": "CH2CHCHO* + O* → CH2CHCO* + OH*", "face": "Rh(111)", "about": "Part of a network of reactions for the thermal atomic layer deposition of Rh on itself. The slab was cut from the crystal at rev-vdW-DF2's lattice (a = 3.811 Å), and is 6.6 Å thick, with its lowest 50% of atoms held. In rev-vdW-DF2's tests of this slab with Cl, CO and an adatom, a finer k-mesh than the energies' moved an energy of adsorption by up to 0.01 eV (0.6%), a wider cell (where the site was the same) by 0.04 eV (2.1%), and more held layers by 0.06 eV (3.0%), where the percentages are of those energies' mean size. The clean slab has no moment in rev-vdW-DF2, but r²SCAN+rVV10 has a magnetic state that is 3 meV an atom lower, which isn't used.", "method": "Plane-wave PAW DFT in our DFT code. rev-vdW-DF2 made the structures and vibrations, from starts that learned potentials proposed, and r²SCAN+rVV10, optB88-vdW and RPBE are single points on those structures. optB88-vdW is close kin to rev-vdW-DF2, so their agreement shows little, and RPBE has no dispersion, so it binds large fragments too weakly. A star marks what is adsorbed. Each fragment is alone in its cell on a clean face, where a film that grows is crowded and rough. Energies are electronic, with no zero-point energy unless they say so. The slab is Rh64, with its lowest 32 atoms held, in a cell of 1.01 nm² by 22.5 Å, with a dipole correction. Its k-mesh is 2×2 shifted for structures and 3×3 shifted for energies, which are extrapolated from a Gaussian smearing of 0.2 eV. Each energy had a search for lower electronic states. rev-vdW-DF2's also tested for a magnet, and the other methods have spin only where it found one. Wavenumbers are with the slab held still, so by the reduced mass the stretch of a bond to one of its atoms is too low, by up to about half where that atom is much the lighter. Reactants and products are each at their lowest found, and apart, from runs that aren't among those timed here. Atoms count as bonded within 1.22 times the sum of their covalent radii plus 0.1 Å, and hollows of different stacking aren't told apart.", "search": "The learned potential PET-MAD began 18 scans and 40 guesses with the bonds half made, and refined the lowest, which it also tried at 24 other places. Another learned potential climbed from 32 copies of the lowest tops. DFT tried 4 of the lowest paths, and a lower one may exist. Moves between sites and conformers are taken to be faster than the step. One calculator jumped between all these structures, which is the likely cause of any warning on its trajectory's energy.", "known_errors": ["Against 15 barriers of small molecules on Ru, Rh, Ir and NiAl, derived from measurements (three are those of functionals that match molecular beams, one of them RPBE), the mean absolute error was 0.41 eV (46% of the mean size) in rev-vdW-DF2, 0.50 (55%) in r²SCAN+rVV10, 0.35 (39%) in optB88-vdW and 0.16 (18%) in RPBE. On average rev-vdW-DF2 put the 7 from the gas 0.56 eV (77%) too low, the 5 splittings on the surface 0.29 eV (31%) too low and the 3 recombinations 0.28 eV (22%) too high. In rev-vdW-DF2, 29 differences between them of over 0.2 eV (0.87 on average) were 58% off, and 86% had the right sign. So rev-vdW-DF2 missed our pass mark (0.2 eV and 25%, with differences under 50% off and 85% right in sign). RPBE met it. Trends between faces are barely tested. No measured case had a halogen, a precursor or a large ligand, or was on Mo or a silicide.", "A random 162 steps were searched again on PET-MAD alone, about three times as hard and from another seed. In rev-vdW-DF2 its top was over 0.1 eV lower (about 14% of a typical barrier) in 24, and that much higher in 11. Only 10 of the lower ones were converged saddles that lead to the products, and those were at most 0.5 eV lower.", "As a test of the program alone, VASP made r²SCAN+rVV10 single points on the same structures for 1099 steps of smaller fragments without spin. Its barriers differed from our DFT code's by a mean 0.004 eV (0.6% of their mean size), and by at most 0.03."], "outcome": "The top is a saddle that was converged on DFT's forces, with a negative curvature along its mode. DFT relaxations from its two sides gave the structures before and after it. Those could stop at 0.05 eV/Å, so either may be a shelf and no true minimum.", "top_above_the_reactants_eV": {"rev-vdW-DF2": 1.5, "r²SCAN+rVV10": 1.65, "optB88-vdW": 1.55, "RPBE": 1.49, "range": "0.16 eV, 10% of their mean size (0.15 eV without RPBE)"}, "reaction_energy_eV": {"rev-vdW-DF2": 0.04, "r²SCAN+rVV10": 0.01, "optB88-vdW": 0.09, "RPBE": 0.03, "range": "0.08 eV, of values near zero (0.08 eV without RPBE)", "signs": "too near zero to tell"}, "rates": {"about": "By transition-state theory, at kT/h over the highest in free energy of the top and the two sides, with no tunnelling, diffusion or count of equivalent paths. Where two fragments meet, a constant is per site, and is to be multiplied by both coverages. The adsorbate's atoms vibrate harmonically on a rigid slab, with imaginary modes and those under 50 cm⁻¹ raised to that, which understates the entropy of what is loosely bound.", "°C": [200, 300, 400], "forward": {"rev-vdW-DF2_zero_point_change_to_the_top_eV": -0.18, "rev-vdW-DF2_prefactor_over_the_top_at_300_°C_per_s": "1.6e+13", "log10_rate_constant_per_s": {"rev-vdW-DF2": [-0.9, 1.7, 3.5], "r²SCAN+rVV10": [-2.5, 0.3, 2.3], "optB88-vdW": [-1.4, 1.2, 3.1], "RPBE": [-0.8, 1.7, 3.5], "range": [1.7, 1.4, 1.2], "range_without_RPBE": [1.6, 1.4, 1.2]}}, "backward": {"rev-vdW-DF2_zero_point_change_to_the_top_eV": -0.13, "rev-vdW-DF2_prefactor_over_the_top_at_300_°C_per_s": "6.0e+12", "log10_rate_constant_per_s": {"rev-vdW-DF2": [-1.4, 1.0, 2.8], "r²SCAN+rVV10": [-3.4, -0.6, 1.4], "optB88-vdW": [-1.5, 1.0, 2.8], "RPBE": [-1.4, 1.1, 2.8], "range": [2.0, 1.7, 1.4], "range_without_RPBE": [2.0, 1.6, 1.4]}}}, "in_rev-vdW-DF2": {"apart": {"CH2CHCHO*": "C to 1 Rh (×3); O to 2 Rh", "O*": "O to 3 Rh", "CH2CHCO*": "C to 1 Rh (×2); C to 3 Rh; O to 1 Rh", "OH*": "O to 3 Rh"}, "along_the_path": {"before": {"eV_against_the_top_on_the_structures_mesh": -1.49, "parting_C6–H7_Å": 1.1, "forming_H7–O9_Å": 2.98, "bonded": "C to 1 Rh (×3); O to 2 Rh; O to 3 Rh"}, "top": {"eV_against_the_top_on_the_structures_mesh": 0.0, "parting_C6–H7_Å": 1.43, "forming_H7–O9_Å": 1.21, "bonded": "C to 1 Rh (×3); O to 1 Rh; O to 2 Rh"}, "after": {"eV_against_the_top_on_the_structures_mesh": -1.0, "parting_C6–H7_Å": 3.73, "forming_H7–O9_Å": 0.97, "bonded": "C to 1 Rh (×3); O to 1 Rh; O to 3 Rh"}}, "at_the_top": {"bonds_to_the_slab_Å": {"C1–Rh(s)": [2.15], "C4–Rh(s)": [2.23], "C6–Rh(s)": [2.06], "O8–Rh(s)": [2.11], "O9–Rh(s)": [2.05, 2.06]}, "own_bonds_Å": {"C1–H2": 1.1, "C1–H3": 1.1, "C1–C4": 1.45, "C4–H5": 1.1, "C4–C6": 1.45, "C6–O8": 1.29, "H7–O9": 1.21}, "bader_charge_e": -0.95, "bader_charges_e": {"C1": -0.11, "H2": 0.04, "H3": 0.06, "C4": -0.06, "H5": 0.06, "C6": 0.51, "H7": 0.39, "O8": -0.99, "O9": -0.83}, "work_function_eV": {"clean": 5.43, "with_it": 5.18}, "d_band_centre_of_the_bonded_atoms_when_clean_eV": -1.77, "largest_move_of_a_slab_atom_Å": 0.15, "wavenumbers_cm-1": "1476i 97 125 192 247 283 319 340 363 423 457 525 603 679 849 868 936 1031 1105 1155 1219 1314 1367 1395 2929 3014 3032", "structure_Å": "C1 0.00 0.00 2.15; H2 0.93 0.57 2.32; H3 -0.03 -0.93 2.74; C4 -1.22 0.78 2.14; H5 -2.15 0.28 2.44; C6 -1.34 2.22 1.98; H7 -2.71 2.61 2.01; O8 -0.45 3.15 2.07; O9 -3.78 2.92 1.55; Rh(s) -0.12 -0.76 0.15; Rh(s) -1.50 1.52 0.05; Rh(s) -0.13 3.87 0.11; Rh(s) -4.18 1.57 0.06; Rh(s) -2.89 3.93 0.00"}}, "run_times": ["a search for a fragment's poses with the learned potential PET-MAD (72 atoms): 255 s on 16 vCPUs (AMD EPYC).", "a search for a step's saddles with the learned potential PET-MAD (73 atoms): 1,264 s on 16 vCPUs (AMD EPYC).", "rev-vdW-DF2 search for a saddle and its ends in our DFT code, with the learned potential PET-MAD choosing the steps, 2 runs (73 atoms): 372 to 627 s each on 16 vCPUs (AMD EPYC).", "rev-vdW-DF2 relaxation of a slab in our DFT code (64 atoms): 27 s on 16 vCPUs (AMD EPYC).", "rev-vdW-DF2 single point on a slab in our DFT code, with a search for lower electronic states, 3 runs (64 to 73 atoms): 21 to 254 s each on 16 vCPUs (AMD EPYC).", "r²SCAN+rVV10 single point on a slab in our DFT code, with a search for lower electronic states, 2 runs (64 to 73 atoms): 103 to 132 s each on 16 vCPUs (AMD EPYC).", "optB88-vdW single point on a slab in our DFT code, with a search for lower electronic states, 2 runs (64 to 73 atoms): 41 to 43 s each on 16 vCPUs (AMD EPYC).", "RPBE single point on a slab in our DFT code, with a search for lower electronic states, 2 runs (64 to 73 atoms): 26 to 34 s each on 16 vCPUs (AMD EPYC).", "searches for saddles and their ends with a learned potential, and not DFT (73 atoms): 17 s on one shared H100.", "rev-vdW-DF2 force constants of an adsorbate by finite differences in our DFT code, 2 runs (73 atoms): 262 to 538 s each on 16 vCPUs (AMD EPYC)."]}